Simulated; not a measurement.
{"material": "amorphous ZrO₂", "defect": "Yb in place of Zr", "method": "These results are calculated by density functional theory, in the hybrid HSE06 unless a key names another functional. The film is modelled by 6 periodic cells, with no surface, which were chosen from 12 for a low energy and a wide gap. First the learned potential PET-MAD-S 1.6 quenched them from the melt at about 70 K/ps, with springs to keep hot anions from pairing. r²SCAN then aged each by keeping whichever of over 100 local disturbances lowered it, and r²SCAN+rVV10 relaxed it to zero stress. Plain r²SCAN then relaxed its atoms once more. Each site is a random Zr atom of a cell. The film only relaxes about the defect, and isn't melted or annealed with it, so an impurity that was there during growth may be bonded otherwise. Our plane-wave PAW DFT code relaxed each charge at fixed volume and spin, first in r²SCAN (500 eV) from distorted starts and from the neighbouring charges' structures, and then in HSE06 (450 eV) from the best of those, at Γ. Spin–orbit coupling and zero-point motion are left out. Charged cells have Kumagai and Oba's correction, and vertical levels that of Gake et al., both in our own code, with the film's dielectric constants from perturbation theory in r²SCAN, at Γ in one to three of its cells.", "known_error": "In our tests, mostly on vacancies, H and main-group guests in oxides and nitrides, a site's thermodynamic level in HSE06 moved by 0.05 eV in VASP at the same structures (root mean square), by 0.2 in a cell four times as large, and by 0.2 with 60% more starts, which moved a mean of six sites by 0.1. Most hardly moved, and a few by 1 eV or more. Those starts moved HSE06's vertical levels by 0.4 eV, and formation energies in both HSE06 and r²SCAN by 0.2, apart from two sites in Si₃N₄. Where we compared them, HSE06's gaps of such cells lay from about 1.5 eV under measured ones (SiO₂ and AlN) to about 1 over (Nb₂O₅), so whether a level near an edge is in a real film's gap isn't settled.", "check_against_measurements": "In HSE06, eleven vertical levels in amorphous oxides were 0.9 eV from measured absorption, photoemission and detrapping energies (root mean square), which misses our bar of 0.6, though an absorption also has the attraction that these leave out. The error in a change was 1.2 eV, against 2.1 for predicting none. HSE06's thermodynamic levels in two silicate glasses failed against redox potentials in melts: under 80% of pairs were in order, and changes were worse than predicting none. A melt compensates each charge and these cells don't, and the errors follow the defect's charge, by about 1 eV for each unit.", "warnings": ["Where a relaxed state has an unpaired hole on the film's anions, its spin was only tried parallel to the 4f shell's."], "definitions": "A level is the Fermi level at which two relaxed charges are equal in energy, whatever barrier lies between them. A vertical level keeps the atoms of its first charge, and has no attraction between electron and hole. Each method's edges are its own highest filled and lowest empty levels of the same cell with nothing added. They can be tail states, and they and the film's own traps can lie on the miscoordinated atoms that a fast quench leaves. U is the level at which a charge gains an electron less that at which it loses one. It is given only at sites where every carrier is on or beside the defect, and the spin on the Yb changes in both steps with no bond between anions made or broken, so its mean needn't be the difference of the mean levels. A carrier counts as spread if under about half of it lies in a sphere of 15 atoms' volume. So small a cell can't hold a shallow, hydrogen-like state. A state with no unpaired electron is spin-restricted. Each method has its own state of each charge, which is the lowest that it found, except that one with a spread carrier has to be 0.7 eV lower to count, and one with a carrier trapped elsewhere 0.5 eV. Charges that weren't tried can be lower, as the film itself can trap further carriers. A bond is any contact within 0.45 Å of the covalent radii's sum that no third atom bridges at over 80°. Formation energies have the Fermi level at the method's own valence edge, and exchange atoms with fcc Yb and ω-Zr. They leave out what the glass itself gained, where undoing the defect shows a gain. If the Yb held all the change, its formal valence would be the charge plus 4. An atom's spin or share is that in its Voronoi cell.", "charges_tried": ["0", "−1", "−2"], "site": "3 of 6", "place_angstrom": [7.69, 8.39, 3.82], "bonds_of_the_Zr_that_was_there_in_r2scan": "O at 2.06, O at 2.09, O at 2.11, O at 2.14, O at 2.14, O at 2.36, O at 2.37 Å", "the_host_cells_atoms_by_number_of_bonds_in_r2scan": {"O": {"2": 2, "3": 44, "4": 26}, "Zr": {"5": 1, "6": 14, "7": 17, "8": 4}}, "structure_before_relaxing_made_from_the_r2scan_host": {"lattice_angstrom": [[10.934, -0.122, 0.162], [-0.114, 11.28, 0.072], [0.161, 0.07, 10.862]], "positions_angstrom": {"O1": [3.13, 9.31, 3.2], "O2": [2.6, 5.38, 9.8], "O3": [5.47, 4.79, 5.38], "O4": [10.8, 6.61, 10.31], "O5": [4.55, 7.03, 3.26], "O6": [2.62, 10.76, 8.12], "O7": [4.6, 0.75, 9.43], "O8": [3.43, 4.46, 2.07], "O9": [6.38, 7.21, 7.99], "O10": [10.29, 1.44, 11.53], "O11": [7.09, 6.42, 3.68], "O12": [6.81, 1.28, 4.74], "O13": [9.45, -0.11, 6.65], "O14": [0.7, 9.49, 3.93], "O15": [7.52, 9.7, 7.96], "O16": [8.4, 7.69, 9.93], "O17": [2.09, 2.19, 8.44], "O18": [2.09, 0.56, 2.9], "O19": [9.95, 2.79, 7.47], "O20": [8.09, 10.7, 4.19], "O21": [4.83, 9.09, 8.9], "O22": [7.8, 10.85, 10.19], "O23": [1.36, 7.56, 6.01], "O24": [4.35, 2.72, 0.36], "O25": [3.5, 4.63, 7.32], "O26": [9.49, 7.07, 3.08], "O27": [10.01, 9.75, 10.71], "O28": [7.24, 2.45, 10.12], "O29": [2.85, 8.97, 0.73], "O30": [9.56, 6.37, 6.43], "O31": [8.59, 5.69, 1.14], "O32": [11.3, 3.45, 9.98], "O33": [6.01, 9.33, 2.89], "O34": [0.92, 5.54, 1.14], "O35": [10.4, 11.09, 2.65], "O36": [4.42, 11.37, 4.52], "O37": [10.81, 5.21, 4.39], "O38": [1.76, 3.09, 3.58], "O39": [4.76, 0.81, 1.92], "O40": [8.69, 3.93, 5.16], "O41": [4.44, 7.04, 6.27], "O42": [0.84, 10.7, 6.16], "O43": [-0.87, 3.77, 2.12], "O44": [10.79, 1.36, 4.8], "O45": [3.03, 5.32, 4.55], "O46": [4.48, 3.01, 3.83], "O47": [6.97, 3.86, 3.37], "O48": [7.43, 1.69, 7.17], "O49": [7.08, 4.29, 7.31], "O50": [3.61, 6.7, 0.73], "O51": [1.58, 7.08, 3.39], "O52": [0.49, 8.33, 1.2], "O53": [8.52, -2.15, 1.88], "O54": [2.6, 1.38, 5.91], "O55": [9.32, 8.7, 5.12], "O56": [7.27, 0.68, 1.59], "O57": [3.28, 9.25, 5.98], "O58": [-0.09, 0.63, 8.6], "O59": [2.0, -0.06, 10.96], "O60": [5.85, 5.12, 1.22], "O61": [8.75, 4.98, 9.45], "O62": [4.89, 2.57, 6.55], "O63": [2.16, 8.43, 9.18], "O64": [5.61, 5.13, 9.49], "O65": [1.75, 2.48, 11.95], "O66": [5.15, 10.12, 0.27], "O67": [11.18, 5.35, 8.0], "O68": [6.61, 9.12, 5.47], "O69": [5.36, 10.92, 7.0], "O70": [6.27, 7.72, 11.27], "O71": [10.48, 8.63, 8.12], "O72": [1.26, 3.57, 6.27], "Zr73": [6.75, 3.14, 5.47], "Zr74": [9.7, 6.71, 8.46], "Zr75": [10.09, 10.6, 4.74], "Zr76": [8.11, 3.04, 8.47], "Zr77": [9.52, 7.8, 0.93], "Zr78": [0.22, 1.96, 2.57], "Zr79": [1.01, 1.56, 10.16], "Zr80": [1.61, 5.07, 3.0], "Zr81": [6.15, 0.06, 3.25], "Zr82": [8.96, -0.27, 1.03], "Zr83": [0.53, 1.47, 6.7], "Zr84": [10.26, 4.59, 0.39], "Zr85": [1.49, 9.95, 1.99], "Zr86": [1.77, 4.26, 8.33], "Zr87": [3.31, 3.48, 5.48], "Zr88": [4.24, 4.82, 10.97], "Zr89": [5.41, 5.53, 7.36], "Zr90": [6.99, 5.89, -0.26], "Zr91": [8.64, 5.02, 3.35], "Zr92": [4.13, 0.97, 7.46], "Zr93": [3.44, 10.21, 9.93], "Zr94": [5.26, 5.06, 3.3], "Zr95": [5.36, 8.72, 6.94], "Zr96": [4.59, 8.38, 1.72], "Zr97": [3.38, 2.28, 2.22], "Zr98": [1.96, 7.23, 10.82], "Zr99": [10.34, 4.45, 6.24], "Zr100": [7.32, 11.15, 6.26], "Zr101": [2.62, 10.86, 4.73], "Zr102": [10.79, 7.36, 4.73], "Zr103": [9.37, 10.25, 8.75], "Zr104": [3.12, 7.51, 4.69], "Zr105": [1.57, 9.12, 7.35], "Zr106": [6.62, 9.15, 9.83], "Zr107": [5.93, 1.19, 10.98], "Yb108": [7.69, 8.39, 3.82]}}, "gap_in_hse06_ev": 5.15, "gap_in_r2scan_ev": 3.99, "levels": [{"charges": "0/−1", "above_valence_edge_in_hse06_ev": 1.05, "below_conduction_edge_in_hse06_ev": 4.09, "above_valence_edge_in_r2scan_ev": 0.37, "notes_on_hse06": ["Here the spin changes on the atoms beside the Yb, and hardly on the Yb itself."]}, {"charges": "−1/−2", "above_valence_edge_in_hse06_ev": 5.08, "below_conduction_edge_in_hse06_ev": 0.06, "above_valence_edge_in_r2scan_ev": 3.46}], "vertical_levels": [{"from_charge": "0", "to_charge": "−1", "above_valence_edge_in_hse06_ev": 2.68, "below_conduction_edge_in_hse06_ev": 2.47}, {"from_charge": "−1", "to_charge": "−2", "above_valence_edge_in_hse06_ev": 5.89, "below_conduction_edge_in_hse06_ev": -0.75, "notes_on_hse06": ["Here it lies within the conduction band."]}, {"from_charge": "−2", "to_charge": "−1", "above_valence_edge_in_hse06_ev": 4.04, "below_conduction_edge_in_hse06_ev": 1.11}], "states_in_hse06": [{"charge": "0", "unpaired_electrons": 2, "carriers": "on or beside the defect", "lowest_of_the_charges_tried_at_fermi_levels": "below 1.05 eV", "formation_energy_in_r2scan_ev": 3.2, "bonds_of_the_added_Yb": "O at 2.14, O at 2.20, O at 2.20, O at 2.22, O at 2.23, O at 2.41, O at 2.70 Å", "atoms_with_most_spin": [{"atom": "Yb108", "spin": 0.99}, {"atom": "O20", "spin": 0.58, "from_the_added_atom_angstrom": 2.7, "bonds": "Zr at 2.18, Zr at 2.21, Zr at 2.38, Yb at 2.70 Å"}, {"atom": "O12", "spin": 0.37, "from_the_added_atom_angstrom": 4.4, "bonds": "Zr at 2.07, Zr at 2.09, Zr at 2.16 Å"}], "other_minima": [{"uncorrected_energy_over_this_in_hse06_ev": 0.18, "unpaired_electrons": 2}, {"uncorrected_energy_over_this_in_hse06_ev": 0.29, "unpaired_electrons": 2, "carriers": "some trapped elsewhere in the film"}], "unpaired_electrons_tried_in_either_method": [2], "starts": {"HSE06": 3, "r²SCAN": 9}, "largest_force_ev_per_angstrom": 0.045, "relaxed_positions_of_atoms_that_moved_over_0.15_angstrom": {"O11": [7.06, 6.23, 3.64], "O20": [8.07, 10.91, 4.28], "O68": [6.54, 9.27, 5.49]}}, {"charge": "−1", "unpaired_electrons": 1, "carriers": "on or beside the defect", "lowest_of_the_charges_tried_at_fermi_levels": "above 1.05 eV and below 5.08 eV", "formation_energy_in_r2scan_ev": 3.58, "correction_included_in_hse06_ev": 0.02, "bonds_of_the_added_Yb": "O at 2.20, O at 2.20, O at 2.22, O at 2.24, O at 2.24, O at 2.42, O at 2.43 Å", "atoms_with_most_spin": [{"atom": "Yb108", "spin": 0.98}], "unpaired_electrons_tried_in_either_method": [1], "starts": {"HSE06": 1, "r²SCAN": 11}, "largest_force_ev_per_angstrom": 0.042, "relaxed_positions_of_atoms_that_moved_over_0.15_angstrom": {"O11": [7.08, 6.27, 3.65], "O68": [6.53, 9.27, 5.51]}}, {"charge": "−2", "unpaired_electrons": 0, "carriers": "on or beside the defect", "lowest_of_the_charges_tried_at_fermi_levels": "above 5.08 eV", "formation_energy_in_r2scan_ev": 7.04, "correction_included_in_hse06_ev": 0.21, "bonds_of_the_added_Yb": "O at 2.27, O at 2.30, O at 2.33, O at 2.35, O at 2.40, O at 2.50, O at 2.51 Å", "unpaired_electrons_tried_in_either_method": [0], "starts": {"HSE06": 1, "r²SCAN": 9}, "largest_force_ev_per_angstrom": 0.032, "relaxed_positions_of_atoms_that_moved_over_0.15_angstrom": {"O9": [6.47, 7.22, 7.67], "O11": [7.08, 6.13, 3.57], "O12": [7.01, 1.18, 4.85], "O15": [7.59, 9.76, 8.11], "O17": [2.25, 2.24, 8.59], "O20": [8.3, 10.73, 3.53], "O33": [5.83, 9.47, 2.83], "O35": [10.6, 11.01, 2.55], "O47": [6.97, 3.66, 3.4], "O48": [7.33, 1.76, 7.31], "O53": [8.29, -2.31, 1.47], "O68": [6.55, 9.54, 5.51], "O69": [5.29, 10.99, 7.19], "Zr82": [8.9, -0.35, 1.27], "Zr83": [0.4, 1.43, 6.57], "Zr92": [4.02, 1.06, 7.57], "Zr100": [7.26, 11.21, 6.54], "Zr103": [9.47, 10.28, 8.92], "Zr106": [6.7, 9.22, 9.97]}}]}